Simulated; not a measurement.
{"formula": "V2Se3", "space_group": "P1", "property": "spontaneous polarisation and its reversal", "method": {"name": "r²SCAN, with a search for a non-polar structure from which the Berry phase could be followed, at 0 K", "program": "The DFT code, with our own scripts for that search", "known_error": "The error of these figures isn't known, since our tests against measurement counted no such run."}, "notes": ["The search went on to far references, which take a large shear, or a shift of over 1.2 Å for some atom or 0.56 Å as a root mean square.", "Of six far references that were found, DFT was given only the two that a learned potential, PET-OMat, chose after relaxing each itself. No value here is the potential's.", "References were sought only in the crystal's primitive cell. An antipolar order that needs a larger cell wasn't tried, and could lie far lower, even below the crystal.", "The remaining notes are on the crystal's structure and ground state.", "r²SCAN can choose the wrong magnetic order, or give one to a crystal that really has none."], "caution": "Some of these results are doubtful; see the notes after them.", "structure": {"cell": {"a": 6.265, "b": 6.244, "c": 6.585, "alpha": 99.57, "beta": 102.77, "gamma": 118.08}, "sites": [["V", "1a", 0, 0, 0], ["V", "1a", 0.1214, 0.8119, 0.5112], ["V", "1a", 0.2785, 0.6845, -0.0305], ["V", "1a", 0.5907, 0.2933, 0.0326], ["Se", "1a", 0.0554, 0.4278, 0.2136], ["Se", "1a", 0.2114, 0.2447, 0.7599], ["Se", "1a", 0.392, 0.0734, 0.2671], ["Se", "1a", 0.5509, 0.9291, 0.7657], ["Se", "1a", 0.7265, 0.7437, 0.2139], ["Se", "1a", 0.864, 0.5864, 0.7277]], "relaxed_in": "r²SCAN", "starting_structure": "a calculated one from the Alexandria database"}, "values": {"spontaneous_polarisation_μC_per_cm2": null, "switching_barrier_upper_bound_meV_per_atom": null, "polar_well_depth_upper_bound_meV_per_atom": null, "ideal_switching_field_upper_bound_MV_per_cm": null}, "ground_state": {"method": "r²SCAN", "program": "dft", "energy_above_hull_meV_per_atom": 78, "magnetic_order": "ferromagnetic"}, "notes_on_the_results": {"notes": ["No polarisation or barrier is given. The reference is a non-polar structure halfway to the reversed crystal, but it came out with no gap, or one under 0.15 eV, which in a magnet may be a failing of the calculation. Each atom is taken straight to a nearby place of its kind in the reversed copy, so routes on which a group turns far, and most on which layers slide, aren't tried.", "Relaxed with its symmetry held, the reference has space group P-1, and came out 15.0 meV per atom above the crystal.", "With its own axes and origin, it has a = 6.263 Å, b = 6.331 Å, c = 6.447 Å, alpha = 68.59°, beta = 78.31° and gamma = 60.62°, with V at 1a (0, 0, 0), V at 1g (0, 0.5, 0.5), V at 2i (0.2911, 0.3272, 0.0249), Se at 2i (0.0329, 0.7445, 0.7385), Se at 2i (0.3273, 0.5833, 0.2264) and Se at 2i (0.3381, 0.0958, 0.7613).", "This reference did relax, but we give no depth for the polar well where a calculation on its route failed or is in doubt.", "A far one, in space group P-1, lies 56.4 meV per atom below the crystal. It gives no polarisation, since it came out with no gap, or one under 0.15 eV, which in a magnet may be a failing of the calculation.", "A far reference lies below the crystal, so the crystal is at best metastable.", "The remaining notes are on the crystal's structure and ground state.", "The crystal's relaxation moved far from the starting structure.", "Another structure of this formula, one built by analogy in space group P-1, lies 74 meV per atom below the crystal.", "Without a U, the gap in r²SCAN of a compound with moments on an open d shell can be several times too narrow."]}, "run_times": {"this_property": ["r²SCAN relaxation, 6 runs (10 atoms, spin-polarised): from 26 s (210 k-points, 3 steps) to 53 s (210 k-points, 5 steps) on 16 vCPUs (AMD EPYC), summing to 3.4 min.", "r²SCAN single point, 3 runs (10 atoms, 448 k-points, spin-polarised): 31 to 57 s each on 16 vCPUs (AMD EPYC), summing to 2.1 min.", "The learned potential PET-OMat, screening of polarisation-switching paths (10 atoms, 6 paths): 17 s on 4 vCPUs (Intel Xeon).", "Together these used 89 vCPU-minutes."]}}